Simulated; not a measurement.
{"title": "The binding of W–N pairs in Al", "host": {"structure": "face-centred cubic", "space_group": "Fm-3m (225)", "sites_in_the_supercell": 108, "its_shortest_side_Å": 12.0}, "method": "Plane-wave PAW DFT in VASP 6.6.1, at 0 K and with no zero-point energy, in one periodic supercell of the ideal crystal. The learned potential PET-MAD proposed starts, and r²SCAN relaxed them. PBEsol and RPBE are single points on those structures, scaled to each one's own volume, and might themselves prefer others. r²SCAN is corrected to a denser k-mesh, on which the other two ran self-consistently. All three share r²SCAN's correction for elastic images. Relaxations were at a fixed lattice, at 420 eV on a 2×2×2 shifted mesh. The pairs' began shaken, and any symmetry that they nearly ended with was then made exact. The guests' values are from final single points at 500 eV, on a 4×4×4 shifted mesh in r²SCAN, with Gaussian smearing of 0.2 eV extrapolated to none. The denser mesh is 6×6×6 shifted, with r²SCAN's density held, so VASP warns of its stress and forces, which aren't used. For the binding at 2.08, 3.50 and 4.29 Å, the pair and its lone guests were relaxed further, on forces corrected to those final settings, wherever that lowered them. The potential relaxed 35 placings of the pair, and r²SCAN 3 of those: the nearest few, and the potential's lowest. So a lower form, or a bound one further apart, can have been missed. Sites are compared without the correction for images, with a replaced atom going to the bulk. Alone, W was first relaxed without spin, and then given a starting moment in the final point. No lone moment over 0.15 μB lasted, and the pairs ran without spin. A run with spin began with a few cycles of PBEsol+U, which aren't meant to converge, so that its moments started full. No value has a U.", "definitions": "A binding energy is the total energy of the two lone guests' cells, less that of the pair's cell and the perfect one, so it's positive where they attract. It's corrected for each cell's elastic energy with its periodic images, by point dipoles in an anisotropic continuum, from r²SCAN's stresses and stiffness in all three methods. Each guest is on the site that r²SCAN found lowest for it alone, of those listed as tried, and may shift in a pair. Only the lowest place of each sort is given, and another, such as a second kind of void, can lie within 0.03 eV. The host lacks only the atoms that the guests replace. No further vacancy, antisite or third guest takes part, and nothing precipitates, though any of those may lie far lower. Spins are collinear, with no spin–orbit coupling. A relaxation volume is that by which the free crystal would swell, and a moment is that in the atom's own sphere. A guest's neighbours are the host's atoms up to 0.35 Å beyond its nearest. A lone guest's offset of under 0.1 Å from its site may only be left from a shaken start.", "lab_check": "Pairs of a substitutional and an interstitial guest missed our mark against measurements. For O with Ti, V and Ta in Nb, r²SCAN binds too weakly by 0.19, 0.14 and 0.24 eV (27, 25 and 80%), so its mean error is 37% of their mean binding, where the mark was 30%. The signs and the order are right. Those measurements (Lauf and Altstetter, Acta Metall. 27, 1979) rest on a model of trapping in alloys of a few per cent. No other host, and no interstitial but O, was checked.", "known_errors": "The cell's size is probably the largest error. Going from 108 to 256 atoms moved r²SCAN's binding energy of the closest pair by 0.004 eV (2%) for Al–Al in Cu and 0.005 (10%) for Cu–Cu in Al, but by 0.08 (48%) for Ti–O in Al, whose greatest fell by 0.06 (60%). So one of under about 0.1 eV may be the cell's, even where the methods agree. Relaxing at the coarser settings can leave 0.02 eV, which is 20% of a weak binding of 0.1 eV. In five cases, denser meshes moved r²SCAN's by up to 0.024 eV (at most 14% of a case's largest), and the other two methods', with the shared correction, by up to 0.04 (at most 42%). In two, a higher cutoff with harder datasets moved them by up to 0.008 eV (5%). Those tests moved a lone guest's relaxation volume by up to 1.3 Å³ (20%). A harder search with the same potential, from another seed, found no lower pair in 6 of 6 cases. All these tests were in Al or Cu, but for one of the self-consistent mesh in Mo. Halving the smearing moves a binding energy by 0.005 eV on average (5% of a weak one), and by up to 0.025. No second code has repeated these values.", "host's_volume_per_atom_Å³": {"r²SCAN": 15.85, "PBEsol": 16.19, "RPBE": 16.76}, "lone_guests_in_r²SCAN": {"W": {"site": "in place of Al", "neighbours_Å": "12 Al at 2.76", "off_its_site_Å": 0.0, "Bader_charge": -4.07, "moment_μB": 0.0, "relaxation_volume_Å³": -3.4, "principal_elastic_dipoles_eV": [-1.9, -1.9, -1.9]}, "N": {"site": "between the sites", "other_sites_tried_eV_above_it": {"started in a vacancy of Al, but a host atom then left its own site": 0.78}, "neighbours_Å": "4 Al at 1.85", "Bader_charge": -2.47, "relaxation_volume_Å³": 11.1, "principal_elastic_dipoles_eV": [6.5, 6.5, 6.5]}}, "pairs": [{"distance_Å": 2.08, "binding_energy_eV": {"r²SCAN": -0.813, "PBEsol": -0.692, "RPBE": -0.701}, "of_which_the_corrections_eV": {"for_images": -0.004, "r²SCAN's_to_the_densest_mesh": 0.113}, "r²SCAN": {"shared_neighbours": 0, "host's_largest_move_Å": 0.15, "W": {"neighbours_Å": "3 Al at 2.69, 6 Al at 2.78", "off_its_site_Å": 0.16, "Bader_charge": -2.6}, "N": {"neighbours_Å": "3 Al at 1.82", "Bader_charge": -2.25}}}, {"distance_Å": 3.5, "binding_energy_eV": {"r²SCAN": -0.12, "PBEsol": -0.107, "RPBE": -0.11}, "of_which_the_corrections_eV": {"for_images": -0.006, "r²SCAN's_to_the_densest_mesh": 0.084}, "r²SCAN": {"shared_neighbours": 2, "host's_largest_move_Å": 0.19, "W": {"neighbours_Å": "2 Al at 2.72, 1 Al at 2.74, 2 Al at 2.75, 2 Al at 2.77, 4 Al at 2.79, 1 Al at 2.81", "off_its_site_Å": 0.09, "Bader_charge": -3.96}, "N": {"neighbours_Å": "1 Al at 1.82, 1 Al at 1.84, 2 Al at 1.86", "Bader_charge": -2.46}}}, {"distance_Å": 4.29, "binding_energy_eV": {"r²SCAN": 0.114, "PBEsol": 0.106, "RPBE": 0.097}, "of_which_the_corrections_eV": {"for_images": -0.007, "r²SCAN's_to_the_densest_mesh": 0.095}, "r²SCAN": {"shared_neighbours": 1, "host's_largest_move_Å": 0.16, "W": {"neighbours_Å": "1 Al at 2.69, 9 Al at 2.77, 2 Al at 2.78", "off_its_site_Å": 0.01, "Bader_charge": -4.03}, "N": {"neighbours_Å": "3 Al at 1.85, 1 Al at 1.86", "Bader_charge": -2.47}}}], "greatest_binding_energy_of_these_eV": {"r²SCAN": 0.114, "PBEsol": 0.106, "RPBE": 0.097}, "the_methods'_agreement": {"the_closest_form": "repels in r²SCAN, PBEsol and RPBE", "each_method's_lowest_form": "attracts in r²SCAN, PBEsol and RPBE", "methods_that_prefer_another_form_than_r²SCAN's_by_over_0.02_eV": "none"}, "pairing_constant": {"about": "The number of pairs over the product of the lone guests' numbers, all three counted per host atom, in a dilute solution at equilibrium. It's summed over the listed forms that bind, each by its number of orientations, and has no vibrational or magnetic entropy, so it's good only to an order of magnitude at best. It's less sure where a lone guest rattles on its site, as F does in Cu, whose 24 orientations could as well count as one. The guests may not move fast enough to reach it.", "log10_at_100_°C": {"r²SCAN": 2.6, "PBEsol": 2.5, "RPBE": 2.4}, "log10_at_400_°C": {"r²SCAN": 1.9, "PBEsol": 1.9, "RPBE": 1.8}}, "atoms_near_r²SCAN's_lowest_pair_Å": "W 0.00 0.00 0.00; N -2.95 -1.01 -2.95; Al -1.90 0.10 -1.90; Al -1.90 -2.06 -4.05; Al -4.05 -2.06 -1.90; Al -4.03 0.04 -4.03; Al -1.94 -1.97 0.04; Al 0.04 -1.97 -1.94; Al 1.96 1.95 0.01; Al 0.01 1.95 1.96; Al 1.96 -1.96 0.01; Al 0.01 -1.96 1.96; Al 1.96 0.00 1.96; Al -1.95 0.00 1.97; Al 1.97 0.00 -1.95; Al -1.95 1.97 0.03; Al 0.03 1.97 -1.95; Al -1.96 -4.01 -1.96; Al -1.95 2.01 -3.97; Al -3.97 2.01 -1.95; Al -4.03 0.01 0.05; Al 0.05 0.01 -4.03; Al -3.98 -4.02 -3.98; Al -1.98 0.00 -6.01; Al -6.01 0.00 -1.98; Al -3.98 -2.01 -6.01; Al -6.01 -2.01 -3.98", "doubts": ["Some of these results are doubtful; see the notes after them."], "notes_on_the_results": {"doubts": ["r²SCAN's binding energy is still +0.11 eV in the farthest form, so further shells, and the guests' periodic images, may matter too.", "At 3.50 and 4.29 Å, the correction to the densest mesh is over half the size of r²SCAN's binding energy, and a denser one could change it again. The methods share that mesh, so their agreement doesn't test it."]}, "run_times": ["a reference's energy against its size, by r²SCAN in VASP (1 atoms): 53 s on 32 vCPUs (AMD EPYC).", "a reference's energy against its size, by PBEsol in VASP (1 atoms): 31 s on 32 vCPUs (AMD EPYC).", "a reference's energy against its size, by RPBE in VASP (1 atoms): 35 s on 32 vCPUs (AMD EPYC).", "a relaxation by r²SCAN at the quick settings, in VASP, 16 runs (108 to 109 atoms): 159 to 1,739 s each on 32 vCPUs (AMD EPYC, Intel Xeon).", "the strained host, for its stiffness, by r²SCAN in VASP, 6 runs (1 atoms): 191 to 357 s each on 32 vCPUs (AMD EPYC).", "tests of the perfect cell for a distortion and a moment, by r²SCAN in VASP (108 atoms): 1,274 s on 32 vCPUs (AMD EPYC).", "a single point by r²SCAN at the final settings, and on a denser mesh with its density held, in VASP, 12 runs (108 to 109 atoms): 887 to 5,496 s each on 32 vCPUs (AMD EPYC, Intel Xeon).", "a search with the learned potential PET-MAD, 6 runs: 35 to 144 s each on 8 vCPUs (AMD EPYC, Intel Xeon).", "a single point by PBEsol at the final settings, in VASP, 8 runs (108 to 109 atoms): 220 to 2,061 s each on 32 vCPUs (AMD EPYC, Intel Xeon).", "a single point by RPBE at the final settings, in VASP, 8 runs (108 to 109 atoms): 331 to 2,620 s each on 32 vCPUs (AMD EPYC, Intel Xeon)."]}